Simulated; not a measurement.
{"formula": "FePdO4", "space_group": "I4_1md", "property": "electric field gradients and quadrupole couplings", "method": {"name": "r²SCAN+U (U = 2.5 eV on Fe)", "program": "dft", "known_error": "In our tests on 74 crystals, none a known magnet or with a U, 83 quadrupole couplings lay typically 10% from the measured ones, but small ones can be far off, and in four salts with nearly degenerate d orbitals Fe's Mössbauer splittings were mostly 1.6 to 3 times too large."}, "notes": ["The gradients are for atoms at rest. Vzz is the tensor's principal value of largest size. A coupling is the size of eQVzz/h, for the isotope's tabulated quadrupole moment Q (Stone, IAEA, INDC(NDS)-0833, 2021). A site's number counts its element's sites in the structure's order.", "The gradients are those of the magnetic state, whose order, uneven filling of the orbitals or slight distortion can give a site a gradient or an asymmetry that the structure's symmetry forbids. Where it makes a site's atoms differ, the largest is given. An NQR line leaves out the hyperfine field of that order, which would split it.", "The remaining notes are on the crystal's structure and ground state.", "r²SCAN+U can choose the wrong magnetic order, or give one to a crystal that really has none."], "caution": "Some of these results are doubtful; see the notes after them.", "structure": {"cell": {"a": 6.378, "c": 6.06}, "sites": [["Fe", "4a", 0, 0, 0], ["Pd", "4a", 0, 0, 0.4964], ["O", "8b", 0, 0.1914, 0.7552], ["O", "8b", 0, 0.1921, 0.2384]], "relaxed_in": "r²SCAN+U (U = 2.5 eV on Fe)", "starting_structure": "a calculated one from the Alexandria database"}, "values": {"sites": {"Fe": {"Vzz_1e21_V_per_m2": 2.69, "asymmetry": 0.67}, "Pd": {"Vzz_1e21_V_per_m2": null}, "O1": {"Vzz_1e21_V_per_m2": -16.1, "asymmetry": 0.42, "Vzz_axis": "at right angles to c", "isotope": "17O", "quadrupole_coupling_size_MHz": 9.97, "highest_NQR_line_MHz": 2.9}, "O2": {"Vzz_1e21_V_per_m2": -14.5, "asymmetry": 0.15, "Vzz_axis": "at right angles to c", "isotope": "17O", "quadrupole_coupling_size_MHz": 8.95, "highest_NQR_line_MHz": 2.67}}}, "ground_state": {"method": "r²SCAN+U", "program": "dft", "energy_above_hull_meV_per_atom": 95, "magnetic_order": "ferromagnetic"}, "notes_on_the_results": {"notes": ["In 10²¹ V/m², Vzz comes out as +3.1 (asymmetry 0.68) at Pd. That isn't given as a value, since it's what is left of large parts that cancel, on which our codes have disagreed.", "By Löwdin's projections, O1's p orbital along the axis of Vzz holds 1.87 electrons, and the two across it 1.52 each on average; O2's p orbital along the axis of Vzz holds 1.86 electrons, and the two across it 1.53 each on average. These counts move charge from anions to cations, so they compare only between sites with like neighbours, and to about 0.03 electron. In our tests such counts followed large changes of a gradient, but not always those of about 10%.", "At Fe, a coarser mesh of k-points may change the gradient by up to a quarter, or by 0.04 × 10²¹ V/m² where it is small.", "The remaining notes are on the crystal's structure and ground state.", "The electrons with a U may settle in several states, and this is the lowest that a search found in this cell.", "The crystal comes out as a metal with its U, which suits insulators: a U favours moments, and an order of charges or orbitals that would open a gap can be missed."]}, "run_times": {"this_property": ["r²SCAN+U single point with electric field gradients, 2 runs (12 atoms, spin-polarised): 30 s (9×9×9 k-mesh) and 70 s (1,536 k-points) on 16 vCPUs (AMD EPYC).", "r²SCAN+U single point (12 atoms, 768 k-points, spin-polarised): 38 s on 16 vCPUs (AMD EPYC).", "Together these used 37 vCPU-minutes."]}}